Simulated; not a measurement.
{"formula": "GaF3", "space_group": "Cmcm", "property": "refractive index and optical absorption", "method": {"name": "r²SCAN by independent particles, moved to HSE06's gap, without excitons, local fields, phonons or spin–orbit coupling", "program": "dft", "known_error": "In our tests on 54 crystals with direct gaps over 1.2 eV, it missed the refractive index measured below the gap by 3% on average, while Abbe numbers were about a quarter too high, and absorption near the edge was often only half the measured."}, "notes": ["The onsets rest on HSE06's gap, which is too narrow in such halides, and leave out excitons, which lower a real edge and so take back part of that error. In our tests on five, that gap lay from 1.5 eV under the measured edge of absorption to 0.3 above it.", "The remaining notes are on the crystal's structure and ground state.", "The gap of a halide in r²SCAN is typically 25 to 35% too narrow, by our tests."], "structure": {"cell": {"a": 7.204, "b": 12.325, "c": 7.284}, "sites": [["Ga", "4a", 0, 0, 0], ["Ga", "8d", 0.25, 0.25, 0], ["F", "4c", 0, 0.0413, 0.25], ["F", "8f", 0, 0.2841, 0.0512], ["F", "8g", 0.2098, 0.7163, 0.25], ["F", "16h", 0.1862, 0.104, 0.5468]], "relaxed_in": "r²SCAN", "starting_structure": "a calculated one from the Materials Cloud three-dimensional crystals database, as copied in the data set Massive Atomic Diversity"}, "values": {"refractive_index_at_long_wavelengths": 1.4, "electronic_permittivity": 1.96, "refractive_index_at_589_nm": 1.41, "birefringence_at_long_wavelengths": 0.001, "birefringence_at_589_nm": 0.001, "abbe_number": 99, "onset_of_direct_absorption_at_1_per_μm_eV": 8.14, "onset_above_band_gap_eV": 0.42, "onset_of_direct_absorption_at_10_per_μm_eV": 8.55, "direct_absorption_at_589_nm_per_μm": 0, "efficiency_of_an_ideal_solar_cell_0.5_μm_thick_by_direct_absorption_percent": 0.0}, "measured": ["Measured on GaF3 (R-3c): refractive index 1.457 (at 589 nm, only one index listed).", "Measured on GaF3 (R-3c): refractive index 1.438 (at 589 nm)."], "ground_state": {"method": "r²SCAN", "program": "dft", "energy_above_hull_meV_per_atom": 10, "magnetic_order": "none"}, "notes_on_the_results": {"notes": ["Every transition is moved up by 1.51 eV, which makes the least direct gap 7.73 eV, as in HSE06. That is also its band gap.", "The transition across r²SCAN's least direct gap, at Γ, is forbidden or nearly so: its Kane energy 2|p|²/m is under 0.01 eV. The first transition at that point whose mean Kane energy is 1 eV or more lies 0.41 eV higher.", "Direct absorption that is under 1 per μm, but can still matter in a thick piece, begins at the least direct gap of 7.73 eV.", "Some polarisation reaches 1 per μm at 8.12 eV, and at 8.23 eV all of them do, a spread of 0.11 eV. By axis, it is first reached at 8.12 eV along a, 8.23 eV along b and 8.14 eV along c.", "Up to 15 eV, the mean ε₂, smoothed, has peaks of 0.73 at 9.5 eV, 1.1 at 11.7 eV and 1.1 at 13.6 eV.", "The remaining notes are on the crystal's structure and ground state.", "The crystal lies 10 meV per atom above another structure of this formula, a measured one (COD 8100893) in space group R-3c."]}, "run_times": {"this_property": ["HSE06 single point with band energies (24 atoms, 3×3×3 k-mesh, bands at 5 k-points): 30 s on 16 vCPUs (AMD EPYC).", "r²SCAN single point with independent-particle optics, 2 runs (24 atoms, 60 k-points): 24 s (1 k-point for the optics, 49 empty bands) and 11 min (75 empty bands) on 4 vCPUs (AMD EPYC).", "Together these used 52 vCPU-minutes."]}}